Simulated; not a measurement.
{"formula": "Na4Dy3ScTe8", "space_group": "R-3m", "property": "refractive index and optical absorption", "method": {"name": "r²SCAN+rVV10 by independent particles, moved to HSE06's gap, without excitons, local fields, phonons or spin–orbit coupling", "program": "our DFT code", "known_error": "We have no test with 4f electrons held in the core, and in our tests on 54 other crystals with direct gaps over 1.2 eV, it missed the refractive index measured below the gap by 3% on average."}, "notes": ["If p, d or f levels of Te form a band edge, spin–orbit coupling mixes them, which can brighten a weak or forbidden transition, though not one that parity forbids, and can shrink the spread between polarisations. The 4f electrons of Dy are held in the core, so every transition from or to them is missing, and the real crystal can absorb light below these onsets.", "The onsets share the error of HSE06's gap. In our tests on six semiconductors with 4f electrons in the core, HSE06's gap was narrower than the measured one, mostly an edge of absorption, by 0.35 eV on average and by up to 0.6.", "The remaining notes are on the crystal's structure and ground state.", "Dy is calculated as trivalent, with its 4f electrons held in the core, so their moment and levels are left out. Its PAW file is pslibrary's, regenerated with an added f projector that was set by agreement with VASP.", "The gap in r²SCAN+rVV10 is typically 20 to 30% too narrow, by our tests.", "With spin–orbit coupling a gap in r²SCAN+rVV10 is usually too narrow, so it needn't be nearer the real one than the gap without.", "The ground state's values with spin–orbit coupling are our DFT code's without it, plus the changes that VASP finds in r²SCAN, since our DFT code can't add it with our PAW files that hold 4f electrons in the core."], "caution": "Some of these results are doubtful; see the notes after them.", "values": {"refractive_index_at_long_wavelengths": 2.67, "electronic_permittivity": 7.12, "refractive_index_at_589_nm": 3.09, "refractive_index_at_589_nm_by_polarisation": {"across c": 3.22, "along c": 2.8}, "birefringence_at_long_wavelengths": 0.203, "birefringence_at_589_nm": 0.422, "abbe_number": null, "onset_of_direct_absorption_at_1_per_μm_eV": 2.36, "onset_above_band_gap_eV": 0.72, "onset_of_direct_absorption_at_10_per_μm_eV": 2.68, "direct_absorption_at_589_nm_per_μm": 0.57, "efficiency_of_an_ideal_solar_cell_0.5_μm_thick_by_direct_absorption_percent": 14.3}, "structure": {"cell": {"a": 8.688, "c": 22.261}, "sites": [["Na", "3a", 0, 0, 0], ["Na", "9e", 0.5, 0, 0], ["Dy", "9d", 0.5, 0, 0.5], ["Sc", "3b", 0, 0, 0.5], ["Te", "6c", 0, 0, 0.2456], ["Te", "18h", 0.1619, 0.8381, 0.5769]], "relaxed_in": "r²SCAN+rVV10", "starting_structure": "a calculated one from the Alexandria database"}, "ground_state": {"method": "r²SCAN+rVV10", "program": "our DFT code", "energy_above_hull_meV_per_atom": 5, "magnetic_order_without_4f_moments": "none"}, "notes_on_the_results": {"notes": ["Every transition is moved up by 0.39 eV, which makes the least direct gap 1.65 eV, as in HSE06. That is also its band gap. The calculated cell is nearly 4 copies of a smaller one, whose bands it folds together, so the least direct gap here may be an indirect gap of that smaller cell.", "The transition across r²SCAN+rVV10's least direct gap, at Γ in this cell's folded zone, is weak: its Kane energy 2|p|²/m is 0.03 eV, as a mean over polarisations (0.04 across c and 0.00 along c). Several states lie at each end, and the Kane energy is summed over those at one end. The first transition at that point whose mean Kane energy is 1 eV or more lies 0.88 eV higher.", "Direct absorption that is under 1 per μm, but can still matter in a thick piece, begins at the least direct gap of 1.65 eV.", "Some polarisation reaches 1 per μm at 2.15 eV, and at 2.62 eV all of them do, a spread of 0.46 eV. By axis, it is first reached at 2.15 eV across c and 2.62 eV along c.", "Up to 9 eV, the mean ε₂, smoothed by 0.1 eV, has peaks of 12 at 3.0 eV and 9.7 at 5.6 eV.", "Light of 589 nm lies above the direct gap, so the index there is the real part of a complex one, which we haven't tested and which can change fast with the wavelength. The mean index rises by 0.6682 from 656 to 486 nm, for an Abbe number of 3.1, which doesn't count, since the crystal absorbs at or near those wavelengths.", "Sunlight (AM1.5G) offers 24.2 mA/cm² above the band gap of 1.65 eV, of which a film 500 nm thick on a mirror, with no reflection at its front, absorbs 11.7. With only the radiative loss of a perfect absorber with that gap, a film's efficiency would be 14.3%.", "Spin–orbit coupling, which is left out, narrows the band gap by an estimated 0.31 eV, and may move the onsets by as much. The absorption at 589 nm could then be much stronger. A solar cell's efficiency could be far from this one.", "The remaining notes are on the crystal's structure and ground state.", "The ground state's band edges weren't searched for again with spin–orbit coupling, so its gap with that may be too wide."]}, "run_times": {"this_property": ["Our DFT code, HSE06 single point with band energies (16 atoms, 3×3×3 k-mesh, bands at 3 k-points): 1.9 min on 16 vCPUs (AMD EPYC).", "Our DFT code, r²SCAN+rVV10 single point with independent-particle optics (16 atoms, 50 k-points, 209 bands, k·p interpolation between the k-points): 72 s on 4 vCPUs (AMD EPYC).", "Our DFT code, r²SCAN+rVV10 single point with independent-particle optics (16 atoms, 50 k-points, 1 k-point for the optics, 46 empty bands): 28 s on 4 vCPUs (AMD EPYC).", "Together these used 37 vCPU-minutes."]}}